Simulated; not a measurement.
{"formula": "Sc2S3", "space_group": "P-1", "property": "point defect", "of": {"defect": "interstitial S"}, "method": {"name": "DD-RSH-CAM supercell at one k-point, with the atoms held where r²SCAN left them after a search in PBEsol, and corrected for its size", "program": "VASP 6.6.1, with our DFT code for the band gap and the permittivities, and pydefect 0.10.1 for the correction"}, "notes": ["Charges from 0 to −2 were calculated, in a supercell of 60 atoms whose images lie 11.1 Å apart. There, at one mean-value k-point, away from Γ, VASP relaxed ten defect structures with PBEsol, and then, with r²SCAN, the best at each charge that the defect held. A relaxation stops, often at its first step in the second functional, once it is predicted to gain under 4 meV more in the first or 8 meV in the second, and that gain is counted. One that runs out of steps may have up to 50 meV left. The size correction (after Kumagai and Oba) uses a static permittivity of 19 to 20 by axis.", "Only its likeliest places were calculated, so a lower one may have been missed.", "The remaining notes are on the crystal's structure and ground state.", "The gap in r²SCAN is typically 20 to 30% too narrow, by our tests."], "caution": "Some of these results are doubtful; see the notes after them.", "structure": {"cell": {"a": 6.41, "b": 6.409, "c": 12.266, "alpha": 79.98, "beta": 85.02, "gamma": 60.04}, "sites": [["Sc", "1a", 0, 0, 0], ["Sc", "1g", 0, 0.5, 0.5], ["Sc", "2i", 0.3324, 0.3327, 0], ["Sc", "2i", 0.3329, 0.8409, 0.4778], ["Sc", "2i", 0.3349, 0.7474, 0.7531], ["S", "2i", 0.0086, 0.7069, 0.8806], ["S", "2i", 0.0258, 0.1134, 0.6186], ["S", "2i", 0.3214, 0.4858, 0.6185], ["S", "2i", 0.3335, 0.0309, 0.8806], ["S", "2i", 0.343, 0.6171, 0.1213], ["S", "2i", 0.3467, 0.218, 0.3815]], "relaxed_in": "r²SCAN", "starting_structure": "a guess, made by putting other elements into another crystal's structure, and relaxing or resizing it with learned potentials"}, "values": {"stable_charges": null, "transition_levels": null}, "ground_state": {"method": "r²SCAN", "program": "our DFT code", "energy_above_hull_meV_per_atom": 12, "magnetic_order": "none"}, "notes_on_the_results": {"notes": ["VASP then ran DD-RSH-CAM on two of the defect's structures and on the perfect cell, with the atoms held. Those are the states that were stable in r²SCAN or might become so, and the hybrid hasn't tested any other charge. The valence-band top is the perfect cell's highest level, moved by r²SCAN's step from its k-point to the true top, and the gap of 2.6 eV is DD-RSH-CAM's by our DFT code. DD-RSH-CAM's share of exact exchange falls from 100% at short range to 14% at long range, which is the inverse of the crystal's electronic permittivity, and is half way between at 0.4 Å.", "Its levels in DD-RSH-CAM aren't settled, since at a charge of −1 a carrier has a wide orbital, which in so small a cell gains up to 0.2 eV too much by exchange with itself.", "Counting from the valence-band top, the study from r²SCAN's energies, in HSE06's gap of 2.2 eV, has no level in the gap.", "These further numbers aren't settled. By DD-RSH-CAM's own states, at 0 and −1, (0/−1) lies 0.05 eV below the conduction-band bottom. The energy of so spread an electron depends on the cell. At its one k-point, the perfect crystal's lowest empty level lies 0.19 eV above the conduction-band bottom, and the electron gains up to 0.24 eV by exchange with itself.", "The remaining notes are on the crystal's structure and ground state.", "The crystal lies 12 meV per atom above another structure of this formula, one from the Materials Project in space group Fddd."], "on_the_method": {"known_error": "This sort of defect wasn't checked systematically, but donors' levels deeper than 0.1 eV were 0.4 eV from measured ones on average, and anion vacancies' 0.2 eV."}}, "run_times": {"this_property": ["Our DFT code, r²SCAN DFPT permittivity and Born charges with their ground state (20 atoms, 40 k-points, further k-points of its own for the field's response): 47 s on 16 vCPUs (AMD EPYC).", "Our DFT code, RPA@r²SCAN dielectric matrix at one q-point with its ground state (20 atoms, 4 k-points, 1,793 empty bands, 150 eV screening cutoff): 1.9 min on 16 vCPUs (AMD EPYC).", "Our DFT code, DD-RSH-CAM single point (20 atoms, 30 k-points): 3.0 min on 32 vCPUs (AMD EPYC).", "Our DFT code, DD-RSH-CAM's screened stand-in single point with band energies (20 atoms, 30 k-points, bands at 5 k-points): 4.1 min on 32 vCPUs (AMD EPYC).", "Our DFT code, r²SCAN single point (20 atoms, 24 k-points): 12 s on 4 vCPUs (AMD EPYC).", "Our DFT code, HSE06 single point with band energies (20 atoms, 30 k-points, bands at 5 k-points): 3.9 min on 32 vCPUs (AMD EPYC).", "Our DFT code, r²SCAN single point with band energies (20 atoms, 60 k-points, bands at 4 k-points): 14 s on 16 vCPUs (AMD EPYC).", "Our DFT code, r²SCAN DFPT Γ-point phonons, permittivity and Born charges with their ground state (20 atoms, 40 k-points, further k-points of its own for the field's response): 1.8 min on 16 vCPUs (AMD EPYC).", "pydefect, finite-size charge corrections, 6 runs: 2 s each on 4 vCPUs, summing to 12 s.", "Its runs, timed or not, include those on the perfect crystal, and the semilocal search for the defect's structures."]}}